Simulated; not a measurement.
{"formula": "CaAu6Zn2", "space_group": "P6/mmm", "property": "orbital make-up of the electronic states", "method": {"name": "r²SCAN, with Löwdin's projections of the states", "program": "our DFT code", "known_error": "In our tests on 61 crystals, our DFT code and VASP agreed within 0.05 eV on a centre and 1 point on a share nine times in ten, but another choice of orbitals often changes a share by 10 to 60% of itself, and typically moves a centre by 0.1 eV, or by 0.3 for an early metal's d and 0.7 for a metal's p."}, "notes": ["Our DFT code projects the states on free atoms' orbitals, made orthogonal by Löwdin's method, and our own script averages over energy, so counts and shares are approximate.", "A shell's centre is the mean energy of the middle 80% of its filled states, over all its element's atoms, and its marks are the means around their 10% and 90% points. Its count includes its share of the bonds, so a formally empty shell has one too.", "In our tests against measurement (in arXiv:1505.05245 and arXiv:2007.11150), r²SCAN put the d states of Zn and Cd 1.6 to 3.2 eV too high.", "Energies are from the Fermi level, and states are counted down to −12 eV, or −17 for Zn 3d. A shell may have gaps between its marks, so its centre is a mean and needn't be a level. Weight in a distant band can pull a mark far out, and the centre too.", "Densities of states are of both spins, and are converged to about 5%, except beside narrow peaks and in dips. Those at the Fermi level are averaged over about 0.1 eV, so beside a steep edge they take in its tail.", "The empty d shell of Ca is projected on for the shares, and not for the counts.", "The d shell of Ca is wide enough to take in part of the neighbours' states, so its weight at the Fermi level can be too high.", "These states are calculated without spin–orbit coupling, which would split Au 5d."], "caution": "Some of these results are doubtful; see the notes after them.", "structure": {"cell": {"a": 5.568, "c": 7.07}, "sites": [["Ca", "1a", 0, 0, 0], ["Au", "6i", 0.5, 0, 0.2063], ["Zn", "2d", "1/3", "2/3", 0.5]], "relaxed_in": "r²SCAN", "starting_structure": "a calculated one from the Alexandria database"}, "values": {"filled_shells": {"Au 5d": {"electrons_per_atom": 9.8, "centre_eV": -4.81, "lower_mark_eV": -6.5, "upper_mark_eV": -3.3}, "Zn 3d": {"electrons_per_atom": 10.0, "centre_eV": -7.61, "lower_mark_eV": -8.0, "upper_mark_eV": -6.5}}, "states_at_the_fermi_level_per_eV_per_atom": 0.36, "mean_states_per_eV_per_atom_in_ranges_from_the_fermi_level": {"−1.5 to 0 eV": 0.26, "−0.3 to 0 eV": 0.31, "0 to 0.3 eV": 0.36, "0 to 1.5 eV": 0.35}, "shares_at_the_fermi_level_percent": {"Au 5d": 16, "Ca 3d": 10, "the rest": 74}, "states_at_the_fermi_level_per_eV_per_atom_of_its_element": {"Ca 3d": 0.33, "Au 5d": 0.083, "Zn 3d": 0.007}}, "ground_state": {"method": "r²SCAN", "program": "our DFT code", "energy_above_hull_meV_per_atom": 100, "magnetic_order": "none"}, "notes_on_the_results": {"notes": ["Within 1.5 eV of the Fermi level the density of states, per eV and atom and averaged over about 0.1 eV, is highest (0.43) at +1.15 eV. Within 1.5 eV of the Fermi level it is lowest (0.21) at the lower end of that range.", "The rest of the states lies in shells that aren't named, such as most elements' outer s, or in no orbital, as between the atoms. At the Fermi level it is so large that the named shells are a poor description. Most metals' empty p shells aren't projected on, so their neighbours' counts and shares take in part of that weight."]}, "run_times": {"this_property": ["Our DFT code, r²SCAN single point with density of states, 2 runs (9 atoms, 320 k-points, 1,960-point k-mesh for the density of states): 13 to 24 s each on 16 vCPUs.", "Of these, the runs added for the analysis of the shells (methods run: r²SCAN) used 6.4 vCPU-minutes.", "Of these, the runs added for the analysis of the Fermi level (methods run: r²SCAN) used 3.5 vCPU-minutes.", "A calculation may also rest on runs that weren't added for it."]}}